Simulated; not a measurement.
{"formula": "Cu2AuGe4", "space_group": "C2/m", "property": "electric field gradients and quadrupole couplings", "method": {"name": "r²SCAN", "program": "dft", "known_error": "These runs use's own PAW data, which differ from the ground state's."}, "notes": ["The gradients are for atoms at rest. Vzz is the tensor's principal value of largest size. A coupling is the size of eQVzz/h, for the isotope's tabulated quadrupole moment Q (Stone, IAEA, INDC(NDS)-0833, 2021). A site's number counts its element's sites in the structure's order.", "Spin–orbit coupling is left out, which can move the gradients at and beside Au. In our tests it moved some heavy elements' by next to nothing, and Bi's in Bi₂Se₃ by over half."], "caution": "Some of these results are doubtful; see the notes after them.", "structure": {"cell": {"a": 6.942, "b": 4.016, "c": 8.873, "beta": 104.65}, "sites": [["Cu", "4i", 0.1003, 0, 0.3037], ["Au", "2a", 0, 0, 0], ["Ge", "4i", 0.1998, 0, 0.5947], ["Ge", "4i", 0.3886, 0, 0.1656]], "relaxed_in": "r²SCAN", "starting_structure": "a calculated one from the Alexandria database"}, "values": {"sites": {"Cu": {"Vzz_1e21_V_per_m2": -0.83, "asymmetry": 0.11, "isotope": "63Cu", "quadrupole_coupling_size_MHz": 4.41, "highest_NQR_line_MHz": 2.21}, "Au": {"Vzz_1e21_V_per_m2": -13.7, "asymmetry": 0.06, "Vzz_axis": "towards a neighbouring Cu", "isotope": "197Au", "quadrupole_coupling_size_MHz": 182, "highest_NQR_line_MHz": 90.9}, "Ge1": {"Vzz_1e21_V_per_m2": 1.0, "asymmetry": 0.15, "isotope": "73Ge", "quadrupole_coupling_size_MHz": 4.73, "highest_NQR_line_MHz": 0.787}, "Ge2": {"Vzz_1e21_V_per_m2": 3.69, "asymmetry": 0.02, "isotope": "73Ge", "quadrupole_coupling_size_MHz": 17.5, "highest_NQR_line_MHz": 2.92}}}, "ground_state": {"method": "r²SCAN", "program": "dft", "energy_above_hull_meV_per_atom": 158, "magnetic_order": "none"}, "notes_on_the_results": {"notes": ["By Löwdin's projections in the DFT code, Au's d orbitals hold 9.56 electrons, and dxy + dx²−y² − (dxz + dyz)/2 − dz² is +0.01, with z along the axis of Vzz. These counts move charge from anions to cations, so they compare only between sites with like neighbours, and to about 0.03 electron. A positive imbalance makes Vzz more positive, but uneven p orbitals, which aren't counted, often outweigh it.", "The gradient at Au is less sure than the known error says. Those of linear gold(I) were 11 to 38% too small, and those of square-planar gold(III) up to 1.9 mm/s off, most of all where the measured one is near zero.", "At Cu, Ge1 and Ge2, a coarser mesh of k-points may change the gradient by up to a quarter, or by 0.04 × 10²¹ V/m² where it is small.", "The remaining notes are on the crystal's structure and ground state.", "The crystal's structure is within 0.1 Å of space group R-3m."]}, "run_times": {"this_property": ["r²SCAN single point with electric field gradients (7 atoms, 3,200 k-points): 61 s on 16 vCPUs (Intel Xeon).", "r²SCAN single point with electric field gradients on a coarser k-mesh as a check (7 atoms, 1,536 k-points): 1.7 min on 4 vCPUs (Intel Xeon).", "r²SCAN single point (7 atoms, 720 k-points): 46 s on 4 vCPUs (AMD EPYC).", "Together these used 26 vCPU-minutes."]}}